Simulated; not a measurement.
{"material": "amorphous Ta₀.₇Al₀.₃O₁.₈₉N₀.₂₁ on 4H-SiC", "family": "amorphous insulators on GaN and silicon carbide", "design": {"channel": "4H-SiC", "host": "Ta", "guest": "Al", "share": 0.3, "nitrogen": 0.1}, "what": "one periodic stack of amorphous Ta₀.₇Al₀.₃O₁.₈₉N₀.₂₁ and 4H-SiC(0001), with two interfaces", "formula": "Al9Ta21C120H24N8O66Si120", "method": "Quenched from the melt with the learned potential PET-MAD, and partly relaxed in r²SCAN with the channel's inner planes held. The barriers use this stack's line-up, HSE06 edges for the channel, and dielectric-dependent PBE0 edges for the vibrating glass. The channel is two mirrored halves, whose backs are capped with hydrogen and face each other across a gap.", "check_against_measurements": {"summary": "Barriers for holes were compared with 18 photoemission values from three groups, mostly of simple oxides on GaN. A change of insulator within one group's values was 0.63 eV off, against 1.03 eV for predicting no change, but among the metal oxides alone it was hardly better than predicting no change. Barriers for electrons failed the same check (1.6 eV off, no better than no change), and oxynitrides, the interface's own dipole and the other properties are unchecked.", "properties": {"barrier for holes": {"bar": "missed, with an error in a change of 0.63 eV, where 0.5 was allowed and predicting no change gives 1.03", "least_change_taken_as_resolved": "0.65 eV"}}, "failed": {"barrier for electrons": "an error in a change of 1.63 eV, against a bar of 0.50 and 1.60 for predicting no change"}}, "known_limit": "Against 12 measured cases on GaN and SiC, ten of this method's conduction edges were within about 0.8 eV, as often high as low. MgO's was about 3 eV too low, and that of an oxide of Al and Ti 1.5 eV too high. So a change in the barrier for electrons between insulators was no better than predicting none.", "caveats": ["By our own rule, a cell is partly crystallised if its cations' strongest Bragg peak is over half a perfect crystal's. Glassy ones have 0.15 to 0.4 of it, and some lie between.", "The hybrid's gaps of these glasses can miss those of real films by about 2 eV either way. Silica's is 9.9 eV against a measured 8.9 (Afanas'ev and Stesmans, 2000), and MgO's barriers on GaN are 2.3 eV for holes and 0.1 for electrons, against a measured 1.2 and 2.8 (Supardan and colleagues, 2019)."], "quench_ps": 14.1, "partly_crystallised": false, "strongest_bragg_peak_of_the_cations": 0.408, "barriers_ev": {"electrons": 0.475, "holes": 1.657}, "r2scan_gap_at_one_k_point_ev": 2.651, "largest_force_left_ev_angstrom": 0.067, "structure_from_learned_potential": {"lattice_angstrom": [[9.228, 5.328, 0.0], [-9.228, 5.328, 0.0], [0.0, 0.0, 43.06]], "sites_fractional": [["Si", 0.0051, 0.5018, 0.6377], ["Si", 0.1672, 0.8385, 0.6359], ["Si", 0.0029, 0.0064, 0.6385], ["Si", 0.1698, 0.3347, 0.6368], ["Si", 0.3351, 0.6688, 0.6357], ["Si", 0.3353, 0.1666, 0.6341], ["Si", 0.5052, 0.5078, 0.6355], ["Si", 0.6714, 0.8405, 0.6362], ["Si", 0.5009, 0.0053, 0.6349], ["Si", 0.6677, 0.3413, 0.6388], ["Si", 0.8416, 0.6767, 0.6361], ["Si", 0.8339, 0.1679, 0.6369], ["C", 0.1692, 0.6705, 0.6225], ["C", 0.3343, 0.001, 0.6201], ["C", 0.1687, 0.1702, 0.6219], ["C", 0.3353, 0.5024, 0.6218], ["C", 0.5019, 0.8361, 0.6222], ["C", 0.5017, 0.3385, 0.6221], ["C", 0.6714, 0.6725, 0.6218], ["C", 0.836, 0.0034, 0.6219], ["C", 0.6692, 0.1736, 0.6229], ["C", 0.838, 0.5047, 0.6236], ["C", 0.0041, 0.8412, 0.6213], ["C", 0.0025, 0.3343, 0.6225], ["Si", 0.1669, 0.6673, 0.5782], ["Si", 0.333, 0.9997, 0.5771], ["Si", 0.1662, 0.1669, 0.578], ["Si", 0.3332, 0.4998, 0.5777], ["Si", 0.5, 0.8335, 0.5779], ["Si", 0.5005, 0.3345, 0.578], ["Si", 0.6677, 0.6678, 0.5778], ["Si", 0.8339, 0.0003, 0.5781], ["Si", 0.6673, 0.1686, 0.5784], ["Si", 0.8342, 0.5005, 0.5788], ["Si", 0.0006, 0.8351, 0.5779], ["Si", 0.0002, 0.3331, 0.5783], ["C", 0.1667, 0.5, 0.5634], ["C", 0.3333, 0.8333, 0.5634], ["C", 0.1667, 1.0, 0.5634], ["C", 0.3333, 0.3333, 0.5634], ["C", 0.5, 0.6667, 0.5634], ["C", 0.5, 0.1667, 0.5634], ["C", 0.6667, 0.5, 0.5634], ["C", 0.8333, 0.8333, 0.5634], ["C", 0.6667, 1.0, 0.5634], ["C", 0.8333, 0.3333, 0.5634], ["C", 0.0, 0.6667, 0.5634], ["C", 0.0, 0.1667, 0.5634], ["Si", 0.1667, 0.5, 0.5195], ["Si", 0.3333, 0.8333, 0.5195], ["Si", 0.1667, 1.0, 0.5195], ["Si", 0.3333, 0.3333, 0.5195], ["Si", 0.5, 0.6667, 0.5195], ["Si", 0.5, 0.1667, 0.5195], ["Si", 0.6667, 0.5, 0.5195], ["Si", 0.8333, 0.8333, 0.5195], ["Si", 0.6667, 1.0, 0.5195], ["Si", 0.8333, 0.3333, 0.5195], ["Si", 0.0, 0.6667, 0.5195], ["Si", 0.0, 0.1667, 0.5195], ["C", 0.1667, 0.6667, 0.5048], ["C", 0.3333, 0.0, 0.5048], ["C", 0.1667, 0.1667, 0.5048], ["C", 0.3333, 0.5, 0.5048], ["C", 0.5, 0.8333, 0.5048], ["C", 0.5, 0.3333, 0.5048], ["C", 0.6667, 0.6667, 0.5048], ["C", 0.8333, 0.0, 0.5048], ["C", 0.6667, 0.1667, 0.5048], ["C", 0.8333, 0.5, 0.5048], ["C", 0.0, 0.8333, 0.5048], ["C", 0.0, 0.3333, 0.5048], ["Si", 0.1667, 0.6667, 0.461], ["Si", 0.3333, 0.0, 0.461], ["Si", 0.1667, 0.1667, 0.461], ["Si", 0.3333, 0.5, 0.461], ["Si", 0.5, 0.8333, 0.461], ["Si", 0.5, 0.3333, 0.461], ["Si", 0.6667, 0.6667, 0.461], ["Si", 0.8333, 0.0, 0.461], ["Si", 0.6667, 0.1667, 0.461], ["Si", 0.8333, 0.5, 0.461], ["Si", 0.0, 0.8333, 0.461], ["Si", 0.0, 0.3333, 0.461], ["C", 1.0, 0.5, 0.4465], ["C", 0.1667, 0.8333, 0.4465], ["C", 0.0, 0.0, 0.4465], ["C", 0.1667, 0.3333, 0.4465], ["C", 0.3333, 0.6667, 0.4465], ["C", 0.3333, 0.1667, 0.4465], ["C", 0.5, 0.5, 0.4465], ["C", 0.6667, 0.8333, 0.4465], ["C", 0.5, 1.0, 0.4465], ["C", 0.6667, 0.3333, 0.4465], ["C", 0.8333, 0.6667, 0.4465], ["C", 0.8333, 0.1667, 0.4465], ["Si", 1.0, 0.5, 0.4025], ["Si", 0.1667, 0.8333, 0.4025], ["Si", 0.0, 0.0, 0.4025], ["Si", 0.1667, 0.3333, 0.4025], ["Si", 0.3333, 0.6667, 0.4025], ["Si", 0.3333, 0.1667, 0.4025], ["Si", 0.5, 0.5, 0.4025], ["Si", 0.6667, 0.8333, 0.4025], ["Si", 0.5, 1.0, 0.4025], ["Si", 0.6667, 0.3333, 0.4025], ["Si", 0.8333, 0.6667, 0.4025], ["Si", 0.8333, 0.1667, 0.4025], ["C", 0.1667, 0.6667, 0.3879], ["C", 0.3333, 0.0, 0.3879], ["C", 0.1667, 0.1667, 0.3879], ["C", 0.3333, 0.5, 0.3879], ["C", 0.5, 0.8333, 0.3879], ["C", 0.5, 0.3333, 0.3879], ["C", 0.6667, 0.6667, 0.3879], ["C", 0.8333, 0.0, 0.3879], ["C", 0.6667, 0.1667, 0.3879], ["C", 0.8333, 0.5, 0.3879], ["C", 0.0, 0.8333, 0.3879], ["C", 0.0, 0.3333, 0.3879], ["H", 0.1667, 0.6667, 0.363], ["H", 0.3333, 0.0, 0.363], ["H", 0.1667, 0.1667, 0.363], ["H", 0.3333, 0.5, 0.363], ["H", 0.5, 0.8333, 0.363], ["H", 0.5, 0.3333, 0.363], ["H", 0.6667, 0.6667, 0.363], ["H", 0.8333, 0.0, 0.363], ["H", 0.6667, 0.1667, 0.363], ["H", 0.8333, 0.5, 0.363], ["H", 0.0, 0.8333, 0.363], ["H", 0.0, 0.3333, 0.363], ["Si", 0.9976, 0.5028, 0.0011], ["Si", 0.1639, 0.8313, 0.9994], ["Si", 0.9953, 0.0004, 0.9982], ["Si", 0.1654, 0.3371, 0.9994], ["Si", 0.3315, 0.6698, 0.0005], ["Si", 0.3329, 0.1694, 0.9988], ["Si", 0.4959, 0.4987, 0.9998], ["Si", 0.6664, 0.8326, 0.0006], ["Si", 0.499, 0.9994, 0.9998], ["Si", 0.6618, 0.3293, 0.9995], ["Si", 0.8289, 0.6655, 0.0004], ["Si", 0.835, 0.1682, 0.0001], ["C", 0.1651, 0.6681, 0.0156], ["C", 0.3313, 0.0007, 0.0134], ["C", 0.1644, 0.1668, 0.0132], ["C", 0.3316, 0.502, 0.0144], ["C", 0.5003, 0.8347, 0.0146], ["C", 0.4978, 0.3331, 0.0146], ["C", 0.6632, 0.6645, 0.0147], ["C", 0.8323, 0.0004, 0.0149], ["C", 0.666, 0.1654, 0.0142], ["C", 0.8279, 0.4983, 0.0145], ["C", 0.9978, 0.8342, 0.0136], ["C", 0.9996, 0.336, 0.0147], ["Si", 0.1665, 0.667, 0.0588], ["Si", 0.3328, 0.0003, 0.0579], ["Si", 0.1661, 0.1663, 0.0577], ["Si", 0.3328, 0.5002, 0.0583], ["Si", 0.5003, 0.8339, 0.0584], ["Si", 0.4995, 0.3333, 0.0583], ["Si", 0.6659, 0.666, 0.0585], ["Si", 0.8334, 0.0002, 0.0584], ["Si", 0.6665, 0.1663, 0.0582], ["Si", 0.8319, 0.4995, 0.0584], ["Si", 0.9999, 0.8339, 0.058], ["Si", 0.0002, 0.3338, 0.0584], ["C", 0.1667, 0.5, 0.073], ["C", 0.3333, 0.8333, 0.073], ["C", 0.1667, 1.0, 0.073], ["C", 0.3333, 0.3333, 0.073], ["C", 0.5, 0.6667, 0.073], ["C", 0.5, 0.1667, 0.073], ["C", 0.6667, 0.5, 0.073], ["C", 0.8333, 0.8333, 0.073], ["C", 0.6667, 1.0, 0.073], ["C", 0.8333, 0.3333, 0.073], ["C", 0.0, 0.6667, 0.073], ["C", 0.0, 0.1667, 0.073], ["Si", 0.1667, 0.5, 0.1169], ["Si", 0.3333, 0.8333, 0.1169], ["Si", 0.1667, 1.0, 0.1169], ["Si", 0.3333, 0.3333, 0.1169], ["Si", 0.5, 0.6667, 0.1169], ["Si", 0.5, 0.1667, 0.1169], ["Si", 0.6667, 0.5, 0.1169], ["Si", 0.8333, 0.8333, 0.1169], ["Si", 0.6667, 1.0, 0.1169], ["Si", 0.8333, 0.3333, 0.1169], ["Si", 0.0, 0.6667, 0.1169], ["Si", 0.0, 0.1667, 0.1169], ["C", 0.1667, 0.6667, 0.1316], ["C", 0.3333, 0.0, 0.1316], ["C", 0.1667, 0.1667, 0.1316], ["C", 0.3333, 0.5, 0.1316], ["C", 0.5, 0.8333, 0.1316], ["C", 0.5, 0.3333, 0.1316], ["C", 0.6667, 0.6667, 0.1316], ["C", 0.8333, 0.0, 0.1316], ["C", 0.6667, 0.1667, 0.1316], ["C", 0.8333, 0.5, 0.1316], ["C", 0.0, 0.8333, 0.1316], ["C", 0.0, 0.3333, 0.1316], ["Si", 0.1667, 0.6667, 0.1754], ["Si", 0.3333, 0.0, 0.1754], ["Si", 0.1667, 0.1667, 0.1754], ["Si", 0.3333, 0.5, 0.1754], ["Si", 0.5, 0.8333, 0.1754], ["Si", 0.5, 0.3333, 0.1754], ["Si", 0.6667, 0.6667, 0.1754], ["Si", 0.8333, 0.0, 0.1754], ["Si", 0.6667, 0.1667, 0.1754], ["Si", 0.8333, 0.5, 0.1754], ["Si", 0.0, 0.8333, 0.1754], ["Si", 0.0, 0.3333, 0.1754], ["C", 1.0, 0.5, 0.1899], ["C", 0.1667, 0.8333, 0.1899], ["C", 0.0, 0.0, 0.1899], ["C", 0.1667, 0.3333, 0.1899], ["C", 0.3333, 0.6667, 0.1899], ["C", 0.3333, 0.1667, 0.1899], ["C", 0.5, 0.5, 0.1899], ["C", 0.6667, 0.8333, 0.1899], ["C", 0.5, 1.0, 0.1899], ["C", 0.6667, 0.3333, 0.1899], ["C", 0.8333, 0.6667, 0.1899], ["C", 0.8333, 0.1667, 0.1899], ["Si", 1.0, 0.5, 0.2339], ["Si", 0.1667, 0.8333, 0.2339], ["Si", 0.0, 0.0, 0.2339], ["Si", 0.1667, 0.3333, 0.2339], ["Si", 0.3333, 0.6667, 0.2339], ["Si", 0.3333, 0.1667, 0.2339], ["Si", 0.5, 0.5, 0.2339], ["Si", 0.6667, 0.8333, 0.2339], ["Si", 0.5, 1.0, 0.2339], ["Si", 0.6667, 0.3333, 0.2339], ["Si", 0.8333, 0.6667, 0.2339], ["Si", 0.8333, 0.1667, 0.2339], ["C", 0.1667, 0.6667, 0.2485], ["C", 0.3333, 0.0, 0.2485], ["C", 0.1667, 0.1667, 0.2485], ["C", 0.3333, 0.5, 0.2485], ["C", 0.5, 0.8333, 0.2485], ["C", 0.5, 0.3333, 0.2485], ["C", 0.6667, 0.6667, 0.2485], ["C", 0.8333, 0.0, 0.2485], ["C", 0.6667, 0.1667, 0.2485], ["C", 0.8333, 0.5, 0.2485], ["C", 0.0, 0.8333, 0.2485], ["C", 0.0, 0.3333, 0.2485], ["H", 0.1667, 0.6667, 0.2734], ["H", 0.3333, 0.0, 0.2734], ["H", 0.1667, 0.1667, 0.2734], ["H", 0.3333, 0.5, 0.2734], ["H", 0.5, 0.8333, 0.2734], ["H", 0.5, 0.3333, 0.2734], ["H", 0.6667, 0.6667, 0.2734], ["H", 0.8333, 0.0, 0.2734], ["H", 0.6667, 0.1667, 0.2734], ["H", 0.8333, 0.5, 0.2734], ["H", 0.0, 0.8333, 0.2734], ["H", 0.0, 0.3333, 0.2734], ["O", 0.7891, 0.603, 0.726], ["O", 0.8322, 0.9958, 0.9102], ["Ta", 0.5204, 0.1643, 0.93], ["Ta", 0.2274, 0.4943, 0.8183], ["Al", 0.5121, 0.6964, 0.6929], ["O", 0.8751, 0.4886, 0.9086], ["O", 0.9843, 0.2011, 0.7307], ["Ta", 0.1197, 0.8496, 0.8178], ["O", 0.5189, 0.5411, 0.6745], ["O", 0.8327, 0.674, 0.9617], ["O", 0.4714, 0.2954, 0.9069], ["O", 0.3816, 0.4727, 0.8971], ["O", 0.9931, 0.0291, 0.7904], ["O", 0.662, 0.8428, 0.6748], ["O", 0.3143, 0.2153, 0.779], ["O", 0.6951, 0.6248, 0.7863], ["Ta", 0.6034, 0.4608, 0.7062], ["N", 0.1671, 0.3317, 0.9592], ["O", 0.1651, 0.1924, 0.9114], ["O", 0.1996, 0.8763, 0.7785], ["Ta", 0.7975, 0.8153, 0.9303], ["O", 0.9456, 0.7869, 0.9121], ["N", 0.5994, 0.5449, 0.8524], ["Ta", 0.1686, 0.1792, 0.8057], ["O", 0.4174, 0.6762, 0.8447], ["O", 0.4222, 0.822, 0.7747], ["N", 0.946, 0.2682, 0.8984], ["O", 0.1938, 0.5479, 0.7329], ["O", 0.8045, 0.1427, 0.7833], ["O", 0.8709, 0.8855, 0.7281], ["Ta", 0.7791, 0.6089, 0.8288], ["O", 0.6778, 0.9951, 0.7318], ["O", 0.5443, 0.6614, 0.7303], ["Ta", 0.8157, 0.5153, 0.7643], ["O", 0.1805, 0.61, 0.7938], ["Al", 0.641, 0.2352, 0.8228], ["Al", 0.2041, 0.1788, 0.6959], ["N", 0.0998, 0.3227, 0.7959], ["O", 0.9913, 0.5211, 0.964], ["O", 0.9456, 0.658, 0.7928], ["O", 0.1817, 0.0171, 0.7191], ["O", 0.6546, 0.1518, 0.9063], ["O", 0.3332, 0.6896, 0.9632], ["O", 0.3394, 0.6491, 0.6752], ["O", 0.4885, 0.9963, 0.9613], ["O", 0.9062, 0.4119, 0.7551], ["O", 0.6558, 0.7146, 0.9022], ["Ta", 0.3461, 0.9884, 0.7026], ["O", 0.1827, 0.3397, 0.6766], ["O", 0.7826, 0.2618, 0.8506], ["O", 0.8881, 0.5451, 0.8507], ["Ta", 0.9878, 0.653, 0.9333], ["O", 0.3606, 0.9925, 0.9134], ["Al", 0.8337, 0.0152, 0.8055], ["Ta", 0.0002, 0.1839, 0.9326], ["O", 0.1187, 0.4892, 0.8548], ["N", 0.0095, 0.0209, 0.6787], ["N", 0.6516, 0.367, 0.6777], ["O", 0.326, 0.1477, 0.6717], ["O", 0.508, 0.2448, 0.8454], ["O", 0.6061, 0.3802, 0.7483], ["O", 0.1827, 0.0404, 0.8319], ["O", 0.3793, 0.3154, 0.7172], ["O", 0.0307, 0.4993, 0.6748], ["Ta", 0.4508, 0.8627, 0.8262], ["O", 0.5483, 0.0671, 0.8029], ["O", 0.4762, 0.483, 0.9619], ["N", 0.2686, 0.8329, 0.8377], ["O", 0.6768, 0.823, 0.963], ["O", 0.158, 0.8153, 0.9612], ["Ta", 0.9861, 0.8266, 0.7068], ["O", 0.4848, 0.007, 0.6725], ["O", 0.7183, 0.4041, 0.8029], ["O", 0.8664, 0.0615, 0.845], ["Al", 0.4873, 0.6574, 0.8827], ["O", 0.4584, 0.1029, 0.7354], ["Ta", 0.2187, 0.7195, 0.7547], ["Al", 0.4255, 0.2377, 0.7487], ["O", 0.3985, 0.5453, 0.7913], ["O", 0.0596, 0.7253, 0.7319], ["Al", 0.1706, 0.4958, 0.6945], ["Ta", 0.3336, 0.8136, 0.9301], ["Ta", 0.5673, 0.6887, 0.7747], ["O", 0.3462, 0.1861, 0.9602], ["O", 0.9167, 0.7996, 0.8363], ["Ta", 0.3297, 0.3422, 0.9336], ["O", 0.8285, 0.1508, 0.6745], ["O", 0.6433, 0.3029, 0.9619], ["O", 0.9774, 0.9997, 0.9596], ["O", 0.2856, 0.3385, 0.8386], ["Al", 0.9604, 0.2838, 0.7652], ["Ta", 0.8446, 0.0408, 0.7085], ["Ta", 0.4504, 0.3639, 0.8636], ["O", 0.859, 0.705, 0.6735], ["Al", 0.615, 0.0012, 0.7707], ["O", 0.858, 0.1754, 0.9626], ["Ta", 0.9384, 0.4222, 0.8739], ["Ta", 0.7727, 0.0915, 0.8781], ["N", 0.6503, 0.8681, 0.797], ["O", 0.1633, 0.8476, 0.6742], ["O", 0.1543, 0.688, 0.91], ["O", 0.3404, 0.8266, 0.7197], ["O", 0.5847, 0.9691, 0.8584], ["O", 0.4429, 0.7716, 0.9046]]}, "structure_after_r2scan": {"lattice_angstrom": [[9.228, 5.328, 0.0], [-9.228, 5.328, 0.0], [0.0, 0.0, 43.06]], "sites_fractional": [["Si", 0.0048, 0.4993, 0.6378], ["Si", 0.1669, 0.8354, 0.6357], ["Si", 0.0025, 0.0033, 0.6384], ["Si", 0.1695, 0.3324, 0.6367], ["Si", 0.335, 0.6662, 0.6357], ["Si", 0.3348, 0.164, 0.6343], ["Si", 0.5044, 0.5047, 0.6352], ["Si", 0.6706, 0.8375, 0.6361], ["Si", 0.5003, 0.0027, 0.635], ["Si", 0.6671, 0.3389, 0.6388], ["Si", 0.8408, 0.6738, 0.636], ["Si", 0.8335, 0.1651, 0.6371], ["C", 0.1692, 0.6681, 0.6224], ["C", 0.3341, 0.999, 0.6201], ["C", 0.1685, 0.168, 0.6219], ["C", 0.3349, 0.5003, 0.6217], ["C", 0.5015, 0.8341, 0.6222], ["C", 0.5008, 0.3357, 0.6221], ["C", 0.6709, 0.6701, 0.6217], ["C", 0.8354, 0.001, 0.6219], ["C", 0.6689, 0.1711, 0.6232], ["C", 0.8377, 0.5026, 0.6236], ["C", 0.0036, 0.8385, 0.6212], ["C", 0.0017, 0.3318, 0.6226], ["Si", 0.167, 0.6669, 0.5782], ["Si", 0.333, 0.9993, 0.5772], ["Si", 0.1662, 0.1667, 0.578], ["Si", 0.3332, 0.4994, 0.5778], ["Si", 0.5, 0.8332, 0.5779], ["Si", 0.5003, 0.3339, 0.578], ["Si", 0.6678, 0.6675, 0.5778], ["Si", 0.8339, 0.9998, 0.5782], ["Si", 0.6674, 0.1681, 0.5786], ["Si", 0.8342, 0.5, 0.5788], ["Si", 0.0007, 0.8347, 0.5779], ["Si", 0.0, 0.3326, 0.5784], ["C", 0.1667, 0.5, 0.5634], ["C", 0.3333, 0.8333, 0.5634], ["C", 0.1667, 1.0, 0.5634], ["C", 0.3333, 0.3333, 0.5634], ["C", 0.5, 0.6667, 0.5634], ["C", 0.5, 0.1667, 0.5634], ["C", 0.6667, 0.5, 0.5634], ["C", 0.8333, 0.8333, 0.5634], ["C", 0.6667, 1.0, 0.5634], ["C", 0.8333, 0.3333, 0.5634], ["C", 0.0, 0.6667, 0.5634], ["C", 0.0, 0.1667, 0.5634], ["Si", 0.1667, 0.5, 0.5195], ["Si", 0.3333, 0.8333, 0.5195], ["Si", 0.1667, 1.0, 0.5195], ["Si", 0.3333, 0.3333, 0.5195], ["Si", 0.5, 0.6667, 0.5195], ["Si", 0.5, 0.1667, 0.5195], ["Si", 0.6667, 0.5, 0.5195], ["Si", 0.8333, 0.8333, 0.5195], ["Si", 0.6667, 1.0, 0.5195], ["Si", 0.8333, 0.3333, 0.5195], ["Si", 0.0, 0.6667, 0.5195], ["Si", 0.0, 0.1667, 0.5195], ["C", 0.1667, 0.6667, 0.5048], ["C", 0.3333, 0.0, 0.5048], ["C", 0.1667, 0.1667, 0.5048], ["C", 0.3333, 0.5, 0.5048], ["C", 0.5, 0.8333, 0.5048], ["C", 0.5, 0.3333, 0.5048], ["C", 0.6667, 0.6667, 0.5048], ["C", 0.8333, 0.0, 0.5048], ["C", 0.6667, 0.1667, 0.5048], ["C", 0.8333, 0.5, 0.5048], ["C", 0.0, 0.8333, 0.5048], ["C", 0.0, 0.3333, 0.5048], ["Si", 0.1667, 0.6667, 0.461], ["Si", 0.3333, 0.0, 0.461], ["Si", 0.1667, 0.1667, 0.461], ["Si", 0.3333, 0.5, 0.461], ["Si", 0.5, 0.8333, 0.461], ["Si", 0.5, 0.3333, 0.461], ["Si", 0.6667, 0.6667, 0.461], ["Si", 0.8333, 0.0, 0.461], ["Si", 0.6667, 0.1667, 0.461], ["Si", 0.8333, 0.5, 0.461], ["Si", 0.0, 0.8333, 0.461], ["Si", 0.0, 0.3333, 0.461], ["C", 1.0, 0.5, 0.4465], ["C", 0.1667, 0.8333, 0.4465], ["C", 0.0, 0.0, 0.4465], ["C", 0.1667, 0.3333, 0.4465], ["C", 0.3333, 0.6667, 0.4465], ["C", 0.3333, 0.1667, 0.4465], ["C", 0.5, 0.5, 0.4465], ["C", 0.6667, 0.8333, 0.4465], ["C", 0.5, 1.0, 0.4465], ["C", 0.6667, 0.3333, 0.4465], ["C", 0.8333, 0.6667, 0.4465], ["C", 0.8333, 0.1667, 0.4465], ["Si", 1.0, 0.5, 0.4025], ["Si", 0.1667, 0.8333, 0.4025], ["Si", 0.0, 0.0, 0.4025], ["Si", 0.1667, 0.3333, 0.4025], ["Si", 0.3333, 0.6667, 0.4025], ["Si", 0.3333, 0.1667, 0.4025], ["Si", 0.5, 0.5, 0.4025], ["Si", 0.6667, 0.8333, 0.4025], ["Si", 0.5, 1.0, 0.4025], ["Si", 0.6667, 0.3333, 0.4025], ["Si", 0.8333, 0.6667, 0.4025], ["Si", 0.8333, 0.1667, 0.4025], ["C", 0.1667, 0.6667, 0.3879], ["C", 0.3333, 0.0, 0.3879], ["C", 0.1667, 0.1667, 0.3879], ["C", 0.3333, 0.5, 0.3879], ["C", 0.5, 0.8333, 0.3879], ["C", 0.5, 0.3333, 0.3879], ["C", 0.6667, 0.6667, 0.3879], ["C", 0.8333, 0.0, 0.3879], ["C", 0.6667, 0.1667, 0.3879], ["C", 0.8333, 0.5, 0.3879], ["C", 0.0, 0.8333, 0.3879], ["C", 0.0, 0.3333, 0.3879], ["H", 0.1667, 0.6667, 0.363], ["H", 0.3333, 0.0, 0.363], ["H", 0.1667, 0.1667, 0.363], ["H", 0.3333, 0.5, 0.363], ["H", 0.5, 0.8333, 0.363], ["H", 0.5, 0.3333, 0.363], ["H", 0.6667, 0.6667, 0.363], ["H", 0.8333, 0.0, 0.363], ["H", 0.6667, 0.1667, 0.363], ["H", 0.8333, 0.5, 0.363], ["H", 0.0, 0.8333, 0.363], ["H", 0.0, 0.3333, 0.363], ["Si", 0.9967, 0.5001, 0.0013], ["Si", 0.1627, 0.8282, 0.9994], ["Si", 0.9946, 0.9973, 0.9986], ["Si", 0.1649, 0.3345, 0.9996], ["Si", 0.3305, 0.667, 0.0009], ["Si", 0.3325, 0.1667, 0.9993], ["Si", 0.4952, 0.4964, 0.0001], ["Si", 0.6655, 0.8301, 0.0007], ["Si", 0.4983, 0.9966, 0.0002], ["Si", 0.6613, 0.3266, 0.9997], ["Si", 0.8281, 0.6627, 0.0007], ["Si", 0.8348, 0.1659, 0.0002], ["C", 0.1641, 0.6655, 0.0156], ["C", 0.3305, 0.998, 0.0134], ["C", 0.1638, 0.1643, 0.0133], ["C", 0.331, 0.4999, 0.0145], ["C", 0.4997, 0.8322, 0.0147], ["C", 0.4977, 0.3313, 0.0147], ["C", 0.6627, 0.6624, 0.0147], ["C", 0.8314, 0.998, 0.0148], ["C", 0.6658, 0.1631, 0.0142], ["C", 0.8272, 0.4959, 0.0145], ["C", 0.9972, 0.8316, 0.0135], ["C", 0.9991, 0.334, 0.0147], ["Si", 0.1662, 0.6665, 0.0588], ["Si", 0.3325, 0.9996, 0.058], ["Si", 0.166, 0.1659, 0.0578], ["Si", 0.3326, 0.4998, 0.0583], ["Si", 0.5003, 0.8334, 0.0585], ["Si", 0.4997, 0.333, 0.0583], ["Si", 0.6657, 0.6654, 0.0585], ["Si", 0.8331, 0.9997, 0.0584], ["Si", 0.6666, 0.1658, 0.0582], ["Si", 0.8316, 0.499, 0.0584], ["Si", 0.9997, 0.8334, 0.058], ["Si", 0.0002, 0.3336, 0.0584], ["C", 0.1667, 0.5, 0.073], ["C", 0.3333, 0.8333, 0.073], ["C", 0.1667, 1.0, 0.073], ["C", 0.3333, 0.3333, 0.073], ["C", 0.5, 0.6667, 0.073], ["C", 0.5, 0.1667, 0.073], ["C", 0.6667, 0.5, 0.073], ["C", 0.8333, 0.8333, 0.073], ["C", 0.6667, 1.0, 0.073], ["C", 0.8333, 0.3333, 0.073], ["C", 0.0, 0.6667, 0.073], ["C", 0.0, 0.1667, 0.073], ["Si", 0.1667, 0.5, 0.1169], ["Si", 0.3333, 0.8333, 0.1169], ["Si", 0.1667, 1.0, 0.1169], ["Si", 0.3333, 0.3333, 0.1169], ["Si", 0.5, 0.6667, 0.1169], ["Si", 0.5, 0.1667, 0.1169], ["Si", 0.6667, 0.5, 0.1169], ["Si", 0.8333, 0.8333, 0.1169], ["Si", 0.6667, 1.0, 0.1169], ["Si", 0.8333, 0.3333, 0.1169], ["Si", 0.0, 0.6667, 0.1169], ["Si", 0.0, 0.1667, 0.1169], ["C", 0.1667, 0.6667, 0.1316], ["C", 0.3333, 0.0, 0.1316], ["C", 0.1667, 0.1667, 0.1316], ["C", 0.3333, 0.5, 0.1316], ["C", 0.5, 0.8333, 0.1316], ["C", 0.5, 0.3333, 0.1316], ["C", 0.6667, 0.6667, 0.1316], ["C", 0.8333, 0.0, 0.1316], ["C", 0.6667, 0.1667, 0.1316], ["C", 0.8333, 0.5, 0.1316], ["C", 0.0, 0.8333, 0.1316], ["C", 0.0, 0.3333, 0.1316], ["Si", 0.1667, 0.6667, 0.1754], ["Si", 0.3333, 0.0, 0.1754], ["Si", 0.1667, 0.1667, 0.1754], ["Si", 0.3333, 0.5, 0.1754], ["Si", 0.5, 0.8333, 0.1754], ["Si", 0.5, 0.3333, 0.1754], ["Si", 0.6667, 0.6667, 0.1754], ["Si", 0.8333, 0.0, 0.1754], ["Si", 0.6667, 0.1667, 0.1754], ["Si", 0.8333, 0.5, 0.1754], ["Si", 0.0, 0.8333, 0.1754], ["Si", 0.0, 0.3333, 0.1754], ["C", 1.0, 0.5, 0.1899], ["C", 0.1667, 0.8333, 0.1899], ["C", 0.0, 0.0, 0.1899], ["C", 0.1667, 0.3333, 0.1899], ["C", 0.3333, 0.6667, 0.1899], ["C", 0.3333, 0.1667, 0.1899], ["C", 0.5, 0.5, 0.1899], ["C", 0.6667, 0.8333, 0.1899], ["C", 0.5, 1.0, 0.1899], ["C", 0.6667, 0.3333, 0.1899], ["C", 0.8333, 0.6667, 0.1899], ["C", 0.8333, 0.1667, 0.1899], ["Si", 1.0, 0.5, 0.2339], ["Si", 0.1667, 0.8333, 0.2339], ["Si", 0.0, 0.0, 0.2339], ["Si", 0.1667, 0.3333, 0.2339], ["Si", 0.3333, 0.6667, 0.2339], ["Si", 0.3333, 0.1667, 0.2339], ["Si", 0.5, 0.5, 0.2339], ["Si", 0.6667, 0.8333, 0.2339], ["Si", 0.5, 1.0, 0.2339], ["Si", 0.6667, 0.3333, 0.2339], ["Si", 0.8333, 0.6667, 0.2339], ["Si", 0.8333, 0.1667, 0.2339], ["C", 0.1667, 0.6667, 0.2485], ["C", 0.3333, 0.0, 0.2485], ["C", 0.1667, 0.1667, 0.2485], ["C", 0.3333, 0.5, 0.2485], ["C", 0.5, 0.8333, 0.2485], ["C", 0.5, 0.3333, 0.2485], ["C", 0.6667, 0.6667, 0.2485], ["C", 0.8333, 0.0, 0.2485], ["C", 0.6667, 0.1667, 0.2485], ["C", 0.8333, 0.5, 0.2485], ["C", 0.0, 0.8333, 0.2485], ["C", 0.0, 0.3333, 0.2485], ["H", 0.1667, 0.6667, 0.2734], ["H", 0.3333, 0.0, 0.2734], ["H", 0.1667, 0.1667, 0.2734], ["H", 0.3333, 0.5, 0.2734], ["H", 0.5, 0.8333, 0.2734], ["H", 0.5, 0.3333, 0.2734], ["H", 0.6667, 0.6667, 0.2734], ["H", 0.8333, 0.0, 0.2734], ["H", 0.6667, 0.1667, 0.2734], ["H", 0.8333, 0.5, 0.2734], ["H", 0.0, 0.8333, 0.2734], ["H", 0.0, 0.3333, 0.2734], ["O", 0.7942, 0.5911, 0.7261], ["O", 0.8316, 0.9872, 0.9105], ["Ta", 0.524, 0.1571, 0.9304], ["Ta", 0.2298, 0.4806, 0.8185], ["Al", 0.512, 0.6894, 0.6928], ["O", 0.8755, 0.481, 0.9079], ["O", 0.9861, 0.1885, 0.7306], ["Ta", 0.1215, 0.8381, 0.8184], ["O", 0.5177, 0.5349, 0.6742], ["O", 0.8301, 0.6673, 0.9618], ["O", 0.4764, 0.2895, 0.9075], ["O", 0.3822, 0.462, 0.8972], ["O", 0.0, 0.0153, 0.7907], ["O", 0.6617, 0.8372, 0.6749], ["O", 0.3196, 0.2031, 0.78], ["O", 0.6987, 0.6099, 0.786], ["Ta", 0.6045, 0.4571, 0.7063], ["N", 0.1676, 0.3257, 0.9594], ["O", 0.1662, 0.1843, 0.9119], ["O", 0.203, 0.8659, 0.7791], ["Ta", 0.7937, 0.8062, 0.9306], ["O", 0.9423, 0.7792, 0.9121], ["N", 0.6059, 0.5292, 0.8524], ["Ta", 0.1738, 0.1661, 0.8066], ["O", 0.419, 0.6645, 0.8458], ["O", 0.4267, 0.8114, 0.7756], ["N", 0.9459, 0.2563, 0.8985], ["O", 0.1937, 0.5401, 0.7328], ["O", 0.8106, 0.125, 0.784], ["O", 0.869, 0.875, 0.7277], ["Ta", 0.7816, 0.5926, 0.8284], ["O", 0.6793, 0.9841, 0.7324], ["O", 0.5455, 0.6471, 0.7296], ["Ta", 0.8152, 0.4979, 0.7642], ["O", 0.1879, 0.599, 0.794], ["Al", 0.6397, 0.2212, 0.8238], ["Al", 0.2023, 0.1718, 0.6962], ["N", 0.1042, 0.3088, 0.7959], ["O", 0.9893, 0.515, 0.964], ["O", 0.9499, 0.6414, 0.7913], ["O", 0.18, 0.0097, 0.7192], ["O", 0.6545, 0.1404, 0.9066], ["O", 0.3306, 0.6838, 0.9635], ["O", 0.3399, 0.645, 0.6751], ["O", 0.4883, 0.9909, 0.9616], ["O", 0.9043, 0.3924, 0.7554], ["O", 0.6513, 0.7046, 0.9026], ["Ta", 0.3446, 0.9794, 0.7026], ["O", 0.1819, 0.3359, 0.6765], ["O", 0.7832, 0.2493, 0.8512], ["O", 0.8982, 0.5356, 0.8494], ["Ta", 0.9851, 0.6451, 0.9332], ["O", 0.3595, 0.9877, 0.9139], ["Al", 0.8398, 0.9982, 0.8063], ["Ta", 0.0013, 0.1748, 0.9334], ["O", 0.1218, 0.4748, 0.8551], ["N", 0.0092, 0.015, 0.6786], ["N", 0.6502, 0.3627, 0.6778], ["O", 0.3234, 0.1417, 0.6718], ["O", 0.5049, 0.2276, 0.846], ["O", 0.6045, 0.3715, 0.748], ["O", 0.1862, 0.0276, 0.8332], ["O", 0.3761, 0.3089, 0.7175], ["O", 0.0309, 0.4968, 0.6748], ["Ta", 0.4489, 0.8468, 0.8265], ["O", 0.5544, 0.0536, 0.8036], ["O", 0.4756, 0.4796, 0.9621], ["N", 0.2688, 0.82, 0.8387], ["O", 0.6754, 0.8188, 0.9631], ["O", 0.1561, 0.8104, 0.9611], ["Ta", 0.9871, 0.8196, 0.7066], ["O", 0.4839, 0.0007, 0.6726], ["O", 0.7181, 0.3886, 0.8032], ["O", 0.8709, 0.0478, 0.8456], ["Al", 0.4803, 0.6472, 0.8845], ["O", 0.4567, 0.0964, 0.7347], ["Ta", 0.2219, 0.7123, 0.7549], ["Al", 0.4238, 0.2304, 0.7482], ["O", 0.4055, 0.5359, 0.7925], ["O", 0.0673, 0.7232, 0.7312], ["Al", 0.1702, 0.4915, 0.6942], ["Ta", 0.3311, 0.809, 0.9307], ["Ta", 0.572, 0.6745, 0.7743], ["O", 0.3461, 0.1814, 0.9606], ["O", 0.9174, 0.7854, 0.8348], ["Ta", 0.3304, 0.3342, 0.9344], ["O", 0.8285, 0.1461, 0.6749], ["O", 0.6437, 0.2988, 0.962], ["O", 0.9769, 0.9939, 0.9598], ["O", 0.2885, 0.3269, 0.8389], ["Al", 0.963, 0.2677, 0.7657], ["Ta", 0.8441, 0.0322, 0.7081], ["Ta", 0.4533, 0.3516, 0.8643], ["O", 0.8566, 0.6993, 0.6736], ["Al", 0.6221, 0.9864, 0.7719], ["O", 0.8589, 0.1714, 0.9626], ["Ta", 0.9408, 0.4107, 0.8742], ["Ta", 0.7736, 0.0793, 0.8777], ["N", 0.6571, 0.8515, 0.797], ["O", 0.1624, 0.8417, 0.6741], ["O", 0.1528, 0.6807, 0.9104], ["O", 0.345, 0.8207, 0.7205], ["O", 0.5865, 0.9554, 0.8582], ["O", 0.4391, 0.7641, 0.9054]]}, "definitions": "The barrier for holes is the channel's valence edge less the insulator's, and that for electrons is the insulator's conduction edge less the channel's. By our own rule, the glass's valence edge passes over one filled level for every 20 anions, which in oxides usually puts it 0.2 to 0.7 eV under the highest, and with nitrogen can put it further. Its conduction edge passes over up to as many empty levels that are spread over fewer than ten atoms.", "run_times": ["r²SCAN and HSE06 on the channel's crystal (8 atoms): 8 s on 16 vCPUs (Intel Xeon).", "melt, quench and vibrations of the glass with PET-MAD, 6 runs (102 atoms): 2,187 to 3,170 s each on 4 vCPUs (AMD EPYC).", "r²SCAN relaxation of the glass in the DFT code, 6 runs (102 atoms): 123 to 400 s each on 16 vCPUs (AMD EPYC, Intel Xeon).", "levels of the glass in the DFT code, once with HSE06 and twice with dielectric-dependent PBE0, 6 runs (102 atoms): 228 to 389 s each on 16 vCPUs (AMD EPYC, Intel Xeon).", "melt and quench of the insulator on the channel with PET-MAD, 10 runs (272 atoms): 1,093 to 1,656 s each on 16 vCPUs (AMD EPYC, Intel Xeon).", "r²SCAN relaxation of the stack in the DFT code, 10 runs (368 atoms): 179 to 360 s each on 16 vCPUs (AMD EPYC, Intel Xeon)."]}